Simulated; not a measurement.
{"formula": "Ta3W", "space_group": "Cmcm", "property": "surface energy and work function", "of": {"face": "(0 1 0)", "termination": "Ta3W, with Ta3W at 2.32 Å beneath it as cut"}, "method": {"name": "r²SCAN on a slab", "program": "dft", "known_error": "In our r²SCAN tests, work functions were 0.2 eV too low on average and up to 0.7 (37 faces of 16 crystals), and five elements' mean surface energies within 21% of measurement; compounds' are untested."}, "notes": ["The surface stress is rough: in our test on one face of a metal, it went from 0.8 to 1.9 N/m with the mesh and the thickness.", "The cut breaks 33.1 Ta–Ta (2.82 to 3.26 Å), 13.2 Ta–W (2.82 Å) and 6.6 W–W (3.29 Å) bonds per nm², for the two new faces together.", "The slab is bare and stoichiometric. A learned potential (PET-OMat) chose its cut and starting positions, from which r²SCAN relaxed it. A reconstruction may have been missed, and no other thickness was tried.", "The values leave out spin–orbit coupling."], "caution": "The crystal's structure or ground state is in some doubt; see the notes after the results.", "structure": {"cell": {"a": 6.546, "b": 9.225, "c": 4.612}, "sites": [["Ta", "4c", 0, 0.1205, 0.25], ["Ta", "8g", 0.244, 0.3748, 0.25], ["W", "4c", 0, 0.6272, 0.25]], "relaxed_in": "r²SCAN", "starting_structure": "a calculated one from the Alexandria database", "slab": {"atoms": 24, "thickness_A": 13.8, "surface_cell": {"a": 4.61, "b": 6.55, "gamma": 90.0}}}, "values": {"surface_energy_J_per_m2": 2.8, "work_function_eV": 4.8, "tensile_surface_stress_averaged_over_directions_N_per_m": 3.7, "outer_atoms_move_out_from_slab_middle_A": {"W": -0.17, "Ta": -0.06}}, "ground_state": {"method": "r²SCAN", "program": "dft", "energy_above_hull_meV_per_atom": 19, "magnetic_order": "none"}, "notes_on_the_results": {"notes": ["Another cut of this face gives 2.8 J/m².", "The remaining notes are on the crystal's structure and ground state.", "The crystal lies 19 meV per atom above another structure of this formula, one from Alexandria in space group Immm."]}, "run_times": {"this_property": ["The learned potential PET-OMat, first guess at the structure, which DFT may not use (8 atoms): 9 s on 4 vCPUs (AMD EPYC).", "The learned potential PET-OMat, screening and relaxations of candidate slabs, 3 runs (at most 112 atoms): from 17 s (1 face) to 89 s (13 faces) on 16 vCPUs (AMD EPYC), summing to 2.7 min.", "r²SCAN relaxation in a fixed cell, 5 runs (24 atoms, cell with vacuum): from 28 s (49 k-points, 5 steps) to 90 s (56 k-points, 6 steps) on 16 vCPUs (Intel Xeon), summing to 4.0 min.", "r²SCAN single point, 8 runs: from 16 s (8 atoms, 1,500 k-points) to 79 s (24 atoms, 120 k-points, cell with vacuum) on 16 vCPUs, summing to 5.6 min.", "Together these used 3.3 vCPU-hours.", "These runs were for 5 cuts of its faces together."]}}